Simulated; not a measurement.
{"formula": "BeGeN2", "space_group": "I-42d", "property": "quasiparticle band gap", "method": {"name": "G₀W₀ from r²SCAN, without phonons or spin–orbit coupling, but for the values that name the coupling", "program": "dft", "known_error": "In our tests on 44 semiconductors without heavy atoms, none an oxide, G₀W₀ from r²SCAN missed the measured band gap by 0.15 eV on average, and was more often too wide."}, "notes": ["For the gap with spin–orbit coupling, each band edge is moved as the coupling moves it in r²SCAN.", "Excitons absorb light below this gap: by some tens of meV in a covalent semiconductor, by up to several tenths of an eV in an oxide, and by 1 to 4 eV where molecular ions or separate groups, such as NO₂⁻ or VO₄³⁻, hold them.", "The DFT code gives the quasiparticle levels, and our own scripts extrapolate them in plane waves and k-points and interpolate them onto a denser mesh of k-points.", "Coordinates of k are in the reciprocal axes of the conventional cell."], "structure": {"cell": {"a": 4.177, "c": 8.429}, "sites": [["Be", "4a", 0, 0, 0], ["Ge", "4b", 0, 0, 0.5], ["N", "8d", 0.2321, 0.25, 0.125]], "relaxed_in": "r²SCAN", "starting_structure": "a calculated one from the Alexandria database"}, "values": {"band_gap_eV": 5.0, "gap_type": "indirect, but nearly direct", "valence_top_at": "Γ", "conduction_bottom_at": "zone-boundary point k = (0, 0, 1)", "least_direct_gap_eV": 5.06, "least_direct_gap_at": "Γ", "numerical_error_eV": 0.07, "quasiparticle_weight_at_valence_top": 0.8, "quasiparticle_weight_at_conduction_bottom": 0.84, "gap_between_the_same_states_in_r²SCAN_eV": 3.79, "gap_between_the_same_states_with_bare_exchange_eV": 11.4, "band_gap_with_spin_orbit_eV": 4.99, "least_direct_gap_with_spin_orbit_eV": 5.06}, "measured": ["Measured on BeGeN2 (Pmc21): band gap 4.9 eV (powder, diffuse reflectance)."], "ground_state": {"method": "r²SCAN", "program": "dft", "energy_above_hull_meV_per_atom": 0, "band_gap_eV": 3.79, "magnetic_order": "none"}, "notes_on_the_results": {"notes": ["On 108 k-points, with the screening and the empty bands cut off at 100 eV, G₀W₀'s gap is an unconverged 4.48 eV. Extrapolating the mesh, from 32 and 108 points, changes that by 0.00 eV. Extrapolating the basis, by runs with harder PAW files and cutoffs of up to 400 eV on a coarser mesh, and by a remainder that is fitted to higher cutoffs in small cells, changes it by +0.52 eV. The numerical error is about ±0.07 eV, mostly from the basis.", "Spin–orbit coupling changes r²SCAN's gap by under 0.02 eV."]}, "run_times": {"this_property": ["G₀W₀@r²SCAN quasiparticle energies with their ground state, 6 runs (8 atoms): from 6 s (2×2×2 k-mesh, 193 bands, 100 eV screening cutoff) to 47 s (2×2×2 k-mesh, 1,364 bands, 400 eV screening cutoff) on 4 vCPUs, summing to 1.9 min.", "r²SCAN single point with band energies (8 atoms, 128 k-points, bands at 22 k-points): 6 s on 4 vCPUs (AMD EPYC).", "r²SCAN+SOC single point with band energies (8 atoms, 128 k-points, with a search for the band edges over many further k-points): 7 s on 16 vCPUs (AMD EPYC).", "Together these used 10 vCPU-minutes."]}}